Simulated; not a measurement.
{"formula": "Na3LiNp2S6", "space_group": "C2/m", "property": "altermagnetism and spin splitting", "method": {"name": "r²SCAN", "program": "dft", "known_error": "Its classing of a given order agreed with a second analysis for all 137 antiferromagnets in our tests, so it is as sure as the calculated order and structure."}, "notes": ["These values belong to the calculated collinear order, which may well not be the real one, and another order would have others.", "The values leave out spin–orbit coupling.", "The remaining notes are on the crystal's structure and ground state.", "A partly filled 5f shell has several states in r²SCAN, and a calculation can end in one that is up to 0.1 eV per atom above the lowest, with another gap and another ranking of the magnetic orders.", "The moments on neptunium are the spins alone, without the orbital moment, which opposes the spin and is usually as large or larger. The real moments on neptunium, and their order, may be quite different, or they may vanish.", "r²SCAN puts the filled 5f levels of neptunium too high and the empty ones too low, so the real gap may be much wider than r²SCAN's.", "With spin–orbit coupling a gap in r²SCAN is usually too narrow, so it needn't be nearer the real one than the gap without.", "r²SCAN can choose the wrong magnetic order, or give one to a crystal that really has none."], "values": {"is_altermagnet": false, "largest_spin_moment_within_a_sphere_μB": 2.93}, "structure": {"cell": {"a": 6.886, "b": 11.918, "c": 6.956, "beta": 109.24}, "sites": [["Na", "2a", 0, 0, 0], ["Na", "4g", 0, 0.3386, 0], ["Li", "2d", 0, 0.5, 0.5], ["Np", "4h", 0, 0.167, 0.5], ["S", "4i", 0.2311, 0, 0.7272], ["S", "8j", 0.2482, 0.3276, 0.7267]], "relaxed_in": "r²SCAN", "starting_structure": "a calculated one from the Alexandria database"}, "ground_state": {"method": "r²SCAN", "program": "dft", "energy_above_hull_meV_per_atom": 0, "magnetic_order": "antiferromagnetic"}, "notes_on_the_results": {"notes": ["In the calculated order, spins are opposed in 1/3 of the Np–Np pairs at 3.97 Å. The real crystal's pattern can be another.", "It isn't an altermagnet, since a translation takes one spin's atoms to the other's, which makes the two spins' bands the same at every k-point. None of the orders that were searched is one."]}}